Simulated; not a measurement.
{"formula": "KPtPaS3", "space_group": "Cmcm", "property": "relaxed structure and formation energy", "method": {"name": "r²SCAN", "program": "dft", "known_error": "On compounds of Pa to Cm in our tests, with or without rVV10, it missed over 50 measured formation enthalpies by 0.07 to 0.08 eV per atom and 147 volumes by 2.2% on average. Its competing phases and elements may have used any of our builds. Put on one zero, their energies agreed within 0.13 meV per atom in nine of ten, but about one magnetic run in fifty ended in another state."}, "notes": ["A learned potential took the relaxation's first steps, and DFT finished it. No distortion of lower symmetry was looked for, except any that an order of spins or orbitals brings, so the crystal may be unstable against one.", "The values with spin–orbit coupling rest on a further run, with no atom moved. All the others leave it out. With Pa to Cm we haven't tested the coupling's effect on the formation energy against measurement, and it can differ much between functionals and between programs.", "The hull is built from a list of measured and predicted phases of these elements, in the same method. Most of those were relaxed by a learned potential and then loosely by DFT, which in a few left the potential's cell as it was.", "In our tests the cohesive energies of 22 transition metals missed by 0.4 eV per atom on average, and a compound carries its elements' errors in proportion.", "In our tests the cohesive energies of Th to Cm missed by up to 1 eV per atom.", "A label such as S1 counts that element's sites, in the structure's order.", "The formation energy is relative to bcc K, fcc Pt, tetragonal Pa and orthorhombic S₈.", "Our list of phases has no other structure of this formula, so none was compared.", "Few compounds of Pa have been made, so a missing competing phase is likelier than usual.", "Protactinium has no stable isotope, so this crystal is radioactive.", "Its two gaps alone don't show whether spin–orbit coupling has inverted the bands.", "With spin–orbit coupling a gap in r²SCAN is usually too narrow, unless the bands are inverted, so it needn't be nearer the real one than the gap without."], "caution": "Some of these results are doubtful; see the notes after them.", "values": {"formation_energy_eV_per_atom": -1.514, "energy_above_hull_meV_per_atom": 23, "cohesive_energy_eV_per_atom": 5.14, "band_gap_eV": 0.62, "gap_is_direct": false, "least_direct_gap_eV": 0.76, "density_g_per_cm3": 6.58, "volume_Å3_per_atom": 23.62, "magnetic_order": "none", "formation_energy_with_spin_orbit_eV_per_atom": -1.507, "band_gap_with_spin_orbit_eV": 0.45, "least_direct_gap_with_spin_orbit_eV": 0.6, "dimensions_of_bonding": 3, "is_polar": false, "nearest_neighbours_Å": {"Pt–S": 2.41, "Pa–S": 2.7, "K–S": 3.21}, "neighbours": {"K": "8 S (2 at 3.21, 4 at 3.34 and 2 at 3.49 Å)", "Pt": "4 S (2 at 2.41 and 2 at 2.43 Å) and 4 Pa at 3.25 Å [PtS₄ tetrahedron]", "Pa": "6 S (2 at 2.70 and 4 at 2.72 Å) and 4 Pt at 3.25 Å [PaS₆ octahedron, angles 86 to 94°]", "S1": "2 Pt at 2.43 Å (110° apart), 2 Pa at 2.70 Å and 2 K at 3.21 Å", "S2": "1 Pt at 2.41 Å, 2 Pa at 2.72 Å and 3 K (2 at 3.34 and 1 at 3.49 Å)"}, "shortest_distances_of_other_pairs_Å": {"K–Pt": 3.69, "K–K": 3.98, "Pt–Pt": 3.98, "Pa–Pa": 3.98}, "lowest_mixture_of_other_formulas": [{"formula": "KPaS3", "space_group": "R-3", "share_of_atoms": 0.667, "formation_energy_eV_per_atom": -1.817, "structure_is_by_analogy": true}, {"formula": "PaPt5", "space_group": "F-43m", "share_of_atoms": 0.133, "formation_energy_eV_per_atom": -0.812, "structure_is_from": "the Materials Project"}, {"formula": "PtS", "space_group": "P4_2/mmc", "share_of_atoms": 0.111, "formation_energy_eV_per_atom": -0.546, "structure_is_from": "the Materials Project"}, {"formula": "K3PaS4", "space_group": "P2/c", "share_of_atoms": 0.089, "formation_energy_eV_per_atom": -1.758, "structure_is_by_analogy": true}], "energy_above_that_mixture_meV_per_atom": 23}, "structure": {"cell": {"a": 3.979, "b": 14.085, "c": 10.113}, "sites": [["K", "4c", 0, 0.2529, 0.25], ["Pt", "4c", 0, 0.5319, 0.25], ["Pa", "4a", 0, 0, 0], ["S", "4c", 0, 0.9322, 0.25], ["S", "8f", 0, 0.3734, 0.5519]], "relaxed_in": "r²SCAN", "before_relaxation": {"source": "a calculated one from the Alexandria database", "space_group": "Cmcm", "cell": {"a": 3.997, "b": 14.291, "c": 10.149}, "sites": [["K", "4c", 0, 0.2521, 0.25], ["Pt", "4c", 0, 0.5314, 0.25], ["Pa", "4a", 0, 0, 0], ["S", "4c", 0, 0.9329, 0.25], ["S", "8f", 0, 0.3754, 0.5511]]}}, "notes_on_the_results": {"notes": ["With a gap as narrow as this crystal's, r²SCAN can put the wrong valley lowest, as it does in Ge.", "Through its 4 S, Pt shares edges with 4 Pa, and corners with 2 Pt (Pt–S–Pt 110°). Through its 6 S, Pa shares edges with 4 Pt and 2 Pa, and corners with 2 Pa (Pa–S–Pa 139°). That count leaves out K.", "No moments survive from a start with parallel spins.", "The band gap is indirect, from the zone-boundary point k = (0, 1, 0) to the zone-boundary point k = (0.5, 0.5, 0). The least direct gap lies at the zone-boundary point k = (0, 1, 0). Here k is in the reciprocal axes of the conventional cell.", "At its size, the gap in r²SCAN is typically 20 to 40% too narrow, by our tests, and can be under half the real one."]}, "run_times": {"relaxation_and_ground_state": ["The learned potential PET-MAD, first guess at the structure, which DFT may not use (12 atoms): 15 s on 4 vCPUs (Intel Xeon).", "r²SCAN single point, 4 runs (12 atoms): from 8 s (40 k-points) to 19 s (192 k-points) on 4 vCPUs (AMD EPYC), summing to 58 s.", "r²SCAN relaxation (12 atoms, 80 k-points, 7 steps): 11 s on 16 vCPUs (AMD EPYC).", "r²SCAN single point with band energies (12 atoms, 96 k-points, bands at 99 k-points): 13 s on 16 vCPUs (AMD EPYC).", "r²SCAN single point with band energies (12 atoms, 96 k-points, bands at 18 k-points): 12 s on 4 vCPUs (AMD EPYC).", "r²SCAN+SOC single point with band energies, 2 runs (12 atoms, 40 k-points): 12 s (bands at 12 k-points) and 15 s (with a search for the band edges over many further k-points) on 16 vCPUs (AMD EPYC).", "Together these used 19 vCPU-minutes."]}}